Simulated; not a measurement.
{"formula": "K2NaFeO3", "space_group": "Cmme", "property": "refractive index and optical absorption", "method": {"name": "r²SCAN+U by independent particles, moved to HSE06's gap, without excitons, local fields, phonons or spin–orbit coupling", "program": "dft", "known_error": "We have no test on magnets, and in our tests on 54 other crystals with direct gaps over 1.2 eV, it missed the refractive index measured below the gap by 3% on average."}, "notes": ["In a magnet one shift for all transitions is crude, and those within an ion's own shell, which colour many such crystals, are missing.", "The onsets share the error of HSE06's gap. In our tests on 44 magnetic insulators of 3d metals, HSE06 missed the measured gap, mostly an edge of absorption, by 0.7 eV on average, and was usually too wide.", "The remaining notes are on the crystal's structure and ground state.", "In our tests on oxides, the gap in r²SCAN with a U missed measured ones by 0.5 eV on average, and was about as often too wide as too narrow.", "r²SCAN+U can choose the wrong magnetic order, or give one to a crystal that really has none."], "structure": {"cell": {"a": 6.209, "b": 10.982, "c": 6.671}, "sites": [["K", "4a", 0.25, 0, 0], ["K", "4g", 0, 0.25, 0.3433], ["Na", "4b", 0.25, 0, 0.5], ["Fe", "4g", 0, 0.25, 0.8342], ["O", "4e", 0.25, 0.25, 0], ["O", "8m", 0, 0.1063, 0.6862]], "relaxed_in": "r²SCAN+U (U = 2.5 eV on Fe)", "starting_structure": "a calculated one from the Materials Project"}, "values": {"refractive_index_at_long_wavelengths": 1.75, "electronic_permittivity": 3.06, "refractive_index_at_589_nm": 1.8, "refractive_index_at_589_nm_by_polarisation": {"along a": 1.8, "along b": 1.81, "along c": 1.78}, "birefringence_at_long_wavelengths": 0.028, "birefringence_at_589_nm": 0.03, "abbe_number": 21, "onset_of_direct_absorption_at_1_per_μm_eV": 4.24, "onset_above_band_gap_eV": 0.26, "onset_of_direct_absorption_at_10_per_μm_eV": 4.51, "direct_absorption_at_589_nm_per_μm": 0, "efficiency_of_an_ideal_solar_cell_0.5_μm_thick_by_direct_absorption_percent": 0.0}, "ground_state": {"method": "r²SCAN+U", "program": "dft", "energy_above_hull_meV_per_atom": 0, "magnetic_order": "antiferromagnetic"}, "notes_on_the_results": {"notes": ["Every transition is moved up by 0.89 eV, which makes the least direct gap 4.00 eV, as in HSE06. The band gap in HSE06 is 3.98 eV, and without phonons nothing is absorbed between the two.", "The transition across r²SCAN+U's least direct gap is forbidden or nearly so: its Kane energy 2|p|²/m is under 0.01 eV. The first transition at that point whose mean Kane energy is 1 eV or more lies 1.18 eV higher.", "Some polarisation reaches 1 per μm at 4.11 eV, and at 4.50 eV all of them do, a spread of 0.39 eV. By axis, it is first reached at 4.50 eV along a, 4.11 eV along b and 4.24 eV along c.", "Up to 11 eV, the mean ε₂, smoothed, has 5 peaks, of which the lowest in energy and the most prominent are 2.0 at 4.6 eV, 3.9 at 5.5 eV, 2.6 at 7.0 eV and 2.1 at 8.9 eV."]}, "run_times": {"this_property": ["HSE06 single point with band energies (28 atoms, 16 k-points, bands at 4 k-points, spin-polarised): 81 s on 16 vCPUs (AMD EPYC).", "r²SCAN+U single point with independent-particle optics, 2 runs (28 atoms, 96 k-points, spin-polarised): 33 s (1 k-point for the optics, 67 empty bands) and 21 min (113 empty bands) on 16 vCPUs (AMD EPYC).", "Together these used 6.2 vCPU-hours."]}}